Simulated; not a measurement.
{"material": "amorphous Fe₅₅P₂₀Hf₁₇B₈", "nominal_atomic_percent": {"B": 8.0, "Fe": 55.0, "Hf": 17.0, "P": 20.0}, "how_its_cells_were_made": "The learned potential PET-OMat-S 1.0 cooled 4 melts of about 100 atoms (starting temperature 3700 to 3900 K) at 100 to 110 K/ps, with its pressure corrected to DFT's, to 45% of their starting temperature, and then to 300 K in a few ps. VASP, in r²SCAN at one k-point, with collinear spin from a ferromagnetic start, then relaxed each glass's atoms and volume at 0 K. So fast a quench leaves more disorder than a real glass has, and the composition may really crystallise or unmix.", "cell": "Number 1 of 3. One cell's values scatter about the glass's.", "atoms_in_the_cell": {"B": 8, "Fe": 55, "Hf": 17, "P": 20}, "structure": {"method": "A learned potential's quench, relaxed in r²SCAN by VASP.", "cubic_cell_side_angstrom": 10.891, "positions_angstrom": {"B": [[8.61, 3.46, 5.52], [0.49, 4.98, 2.43], [5.89, 0.12, 3.08], [4.8, 6.92, 4.51], [3.31, 5.38, 1.19], [4.05, 6.91, 1.51], [6.78, 10.45, 6.47], [10.19, 5.77, 1.52]], "Fe": [[9.06, 4.51, 0.27], [1.9, 9.88, 5.07], [6.85, 6.65, 4.68], [4.95, 8.24, 0.1], [10.08, 9.21, 4.86], [0.83, 9.52, 2.56], [2.68, 9.54, 7.66], [2.75, 6.83, 10.68], [10.24, 5.19, 8.14], [8.14, 5.35, 6.34], [0.03, 0.39, 4.34], [8.72, 0.1, 6.23], [8.88, 7.31, 8.02], [4.93, 0.24, 7.6], [0.91, 5.61, 4.33], [2.39, 9.09, 10.25], [0.38, 10.39, 0.27], [0.35, 9.15, 8.96], [7.16, 1.26, 7.8], [10.25, 7.35, 2.88], [5.33, 2.12, 2.7], [9.88, 6.79, 5.46], [0.13, 7.91, 0.5], [2.45, 4.08, 2.48], [4.14, 10.45, 3.78], [5.43, 2.82, 8.36], [9.21, 1.55, 0.71], [7.5, 3.11, 1.96], [3.24, 6.24, 3.43], [8.91, 3.14, 7.77], [1.26, 7.82, 4.18], [2.91, 8.64, 1.84], [6.88, 3.68, 4.44], [10.46, 3.22, 1.81], [6.96, 0.61, 1.43], [3.28, 3.93, 10.47], [2.9, 7.06, 6.04], [1.34, 6.96, 8.76], [10.52, 4.1, 5.91], [7.64, 2.66, 10.06], [7.91, 8.5, 6.03], [5.04, 5.85, 0.0], [1.42, 1.94, 5.69], [5.76, 0.8, 9.87], [3.48, 1.7, 9.43], [1.09, 1.94, 0.21], [0.75, 8.16, 6.64], [5.43, 2.8, 0.3], [7.24, 10.16, 4.37], [2.41, 4.22, 5.55], [9.1, 8.77, 10.13], [0.63, 10.8, 6.85], [3.49, 2.52, 6.88], [1.57, 6.63, 1.9], [2.63, 5.01, 8.08]], "Hf": [[8.07, 6.87, 1.2], [9.08, 9.81, 1.98], [5.49, 5.17, 2.67], [5.04, 5.14, 6.19], [5.74, 8.48, 2.74], [4.23, 7.34, 8.52], [9.08, 4.87, 3.57], [5.72, 1.39, 5.28], [8.66, 1.63, 3.76], [6.92, 9.33, 8.64], [0.89, 4.88, 10.75], [5.07, 8.92, 5.94], [4.31, 10.83, 1.08], [9.8, 0.64, 8.84], [1.11, 2.82, 8.16], [2.4, 1.42, 3.36], [7.24, 5.27, 8.95]], "P": [[7.84, 0.25, 10.3], [10.08, 3.03, 9.88], [9.67, 6.48, 9.98], [0.0, 0.85, 2.1], [0.6, 3.39, 3.89], [4.66, 4.82, 8.94], [3.41, 8.4, 4.06], [8.28, 8.04, 3.74], [3.34, 0.42, 5.9], [4.26, 3.49, 4.25], [1.47, 0.35, 9.22], [4.39, 9.86, 9.38], [3.28, 2.32, 1.1], [1.03, 5.79, 6.66], [7.0, 9.13, 0.51], [6.85, 4.66, 0.5], [9.68, 9.28, 7.32], [6.91, 3.34, 6.7], [6.59, 7.08, 7.21], [10.12, 1.81, 6.28]]}}, "density": {"method": "The volume that VASP's r²SCAN gave after the learned potential's quench.", "known_error": "Against 31 measured amorphous metals it was 3% high on average, and its root-mean-square error in a change was 9%.", "g_per_cm3": 8.76}}